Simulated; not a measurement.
{"formula": "Co5PdSe8", "space_group": "F-43m", "property": "orbital make-up of the electronic states", "method": {"name": "r²SCAN, with Löwdin's projections of the states", "program": "our DFT code", "known_error": "In our tests on 61 crystals, our DFT code and VASP agreed within 0.05 eV on a centre and 1 point on a share nine times in ten, but another choice of orbitals often changes a share by 10 to 60% of itself, and typically moves a centre by 0.1 eV, or by 0.3 for an early metal's d and 0.7 for a metal's p."}, "notes": ["Our DFT code projects the states on free atoms' orbitals, made orthogonal by Löwdin's method, and our own script averages over energy, so counts and shares are approximate.", "A shell's centre is the mean energy of the middle 80% of its filled states, over all its element's atoms, and its marks are the means around their 10% and 90% points. Its count includes its share of the bonds, so a formally empty shell has one too.", "Energies are from the Fermi level, and states are counted down to −12 eV, or −17 for Se 4p. A shell may have gaps between its marks, so its centre is a mean and needn't be a level. Weight in a distant band can pull a mark far out, and the centre too.", "Densities of states are of both spins, and are converged to about 5%, except beside narrow peaks and in dips. Those at the Fermi level are averaged over about 0.1 eV, so beside a steep edge they take in its tail.", "The rest of the states lies in shells that aren't named, such as most elements' outer s, or in no orbital, as between the atoms. Most metals' empty p shells aren't projected on, so their neighbours' counts and shares take in part of that weight.", "These states are calculated without spin–orbit coupling, which would split Se 4p.", "The remaining notes are on the crystal's structure and ground state.", "Without a U, r²SCAN can turn an insulating sulfide or selenide with moments into a metal, as r²SCAN did GaV₄S₈ in our tests, though most such metals had no gap in HSE06 either.", "r²SCAN can give a metal moments that are too large, or that the real one lacks, and can choose the wrong order."], "values": {"filled_shells": {"Co 3d": {"electrons_per_atom": 7.7, "centre_eV": -1.85, "lower_mark_eV": -4.1, "upper_mark_eV": -0.7}, "Pd 4d": {"electrons_per_atom": 9.1, "centre_eV": -2.8, "lower_mark_eV": -5.0, "upper_mark_eV": -1.0}, "Se 4p": {"electrons_per_atom": 4.4, "centre_eV": -3.87, "lower_mark_eV": -6.1, "upper_mark_eV": -1.2}}, "states_at_the_fermi_level_per_eV_per_atom": 0.39, "mean_states_per_eV_per_atom_in_ranges_from_the_fermi_level": {"−1.5 to 0 eV": 1.27, "−0.3 to 0 eV": 0.61, "0 to 0.3 eV": 0.31, "0 to 1.5 eV": 0.43}, "shares_at_the_fermi_level_percent": {"Se 4p": 44, "Co 3d": 40, "Pd 4d": 11, "the rest": 5}, "states_at_the_fermi_level_per_eV_per_atom_of_its_element": {"Co 3d": 0.43, "Pd 4d": 0.62, "Se 4p": 0.3}}, "structure": {"cell": {"a": 10.01}, "sites": [["Co", "4a", 0, 0, 0], ["Co", "16e", 0.6247, 0.6247, 0.6247], ["Pd", "4c", 0.25, 0.25, 0.25], ["Se", "16e", 0.39, 0.39, 0.39], ["Se", "16e", 0.8641, 0.8641, 0.8641]], "relaxed_in": "r²SCAN", "starting_structure": "a calculated one from the Alexandria database"}, "ground_state": {"method": "r²SCAN", "program": "our DFT code", "energy_above_hull_meV_per_atom": 13, "magnetic_order": "ferromagnetic"}, "notes_on_the_results": {"notes": ["Within 1.5 eV of the Fermi level the density of states, per eV and atom and averaged over about 0.1 eV, is highest (2.97) at −1.20 eV. It stays above half of that from −1.43 to −1.02 eV. Within 1.5 eV of the Fermi level it is lowest (0.24) at +0.25 eV."]}, "run_times": {"this_property": ["Our DFT code, r²SCAN single point with density of states (14 atoms, 6×6×6 k-mesh, 12×12×12 k-mesh for the density of states, spin-polarised): 82 s on 16 vCPUs (AMD EPYC)."]}}